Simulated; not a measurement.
{"formula": "Zr6MoSb2", "space_group": "P-62m", "property": "orbital make-up of the electronic states", "method": {"name": "r²SCAN, with Löwdin's projections of the states", "program": "our DFT code", "known_error": "In our tests on 61 crystals, our DFT code and VASP agreed within 0.05 eV on a centre and 1 point on a share nine times in ten, but another choice of orbitals often changes a share by 10 to 60% of itself, and typically moves a centre by 0.1 eV, or by 0.3 for an early metal's d and 0.7 for a metal's p."}, "notes": ["Our DFT code projects the states on free atoms' orbitals, made orthogonal by Löwdin's method, and our own script averages over energy, so counts and shares are approximate.", "A shell's centre is the mean energy of the middle 80% of its filled states, over all its element's atoms, and its marks are the means around their 10% and 90% points. Its count includes its share of the bonds, so a formally empty shell has one too.", "Energies are from the Fermi level, and states are counted down to −17 eV. A shell may have gaps between its marks, so its centre is a mean and needn't be a level. Weight in a distant band can pull a mark far out, and the centre too.", "Densities of states are of both spins, and are converged to about 5%, except beside narrow peaks and in dips. Those at the Fermi level are averaged over about 0.1 eV, so beside a steep edge they take in its tail.", "The rest of the states lies in shells that aren't named, such as most elements' outer s, or in no orbital, as between the atoms. Most metals' empty p shells aren't projected on, so their neighbours' counts and shares take in part of that weight.", "These states are calculated without spin–orbit coupling, which would split Sb 5p."], "values": {"filled_shells": {"Zr 4d": {"electrons_per_atom": 3.1, "centre_eV": -1.77, "lower_mark_eV": -4.2, "upper_mark_eV": -0.4}, "Mo 4d": {"electrons_per_atom": 5.4, "centre_eV": -2.07, "lower_mark_eV": -3.0, "upper_mark_eV": -0.9}, "Sb 5s": {"electrons_per_atom": 1.5, "centre_eV": -10.23, "lower_mark_eV": -10.8, "upper_mark_eV": -8.1}, "Sb 5p": {"electrons_per_atom": 3.7, "centre_eV": -3.61, "lower_mark_eV": -5.0, "upper_mark_eV": -1.6}}, "states_at_the_fermi_level_per_eV_per_atom": 0.62, "mean_states_per_eV_per_atom_in_ranges_from_the_fermi_level": {"−1.5 to 0 eV": 0.9, "−0.3 to 0 eV": 0.73, "0 to 0.3 eV": 0.74, "0 to 1.5 eV": 0.73}, "shares_at_the_fermi_level_percent": {"Zr 4d": 76, "Mo 4d": 9, "Sb 5p": 3, "the rest": 11}, "states_at_the_fermi_level_per_eV_per_atom_of_its_element": {"Zr 4d": 0.7, "Mo 4d": 0.53, "Sb 5s": 0.007, "Sb 5p": 0.078}}, "structure": {"cell": {"a": 7.855, "c": 3.71}, "sites": [["Zr", "3f", 0.4054, 0, 0], ["Zr", "3g", 0.7527, 0, 0.5], ["Mo", "1a", 0, 0, 0], ["Sb", "2d", "1/3", "2/3", 0.5]], "relaxed_in": "r²SCAN", "starting_structure": "a calculated one from the Open Quantum Materials Database"}, "ground_state": {"method": "r²SCAN", "program": "our DFT code", "energy_above_hull_meV_per_atom": 34, "magnetic_order": "none"}, "notes_on_the_results": {"notes": ["Within 1.5 eV of the Fermi level the density of states, per eV and atom and averaged over about 0.1 eV, is highest (1.39) at −0.90 eV. It stays above half of that from −1.38 to −0.12 eV. Within 1.5 eV of the Fermi level it is lowest (0.55) at +0.95 eV."]}, "run_times": {"this_property": ["Our DFT code, r²SCAN single point with density of states (9 atoms, 250 k-points, 1,800-point k-mesh for the density of states): 27 s on 16 vCPUs (AMD EPYC)."]}}